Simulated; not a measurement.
{"material": "amorphous In₇₈Zn₁₃Sn₉ oxide", "nominal_atomic_percent": {"In": 31.45, "O": 59.68, "Sn": 3.63, "Zn": 5.24}, "how_its_cells_were_made": "The learned potential PET-MAD-S 1.6 cooled 6 melts of about 102 atoms (starting temperature 3300 to 3700 K) at 72 to 230 K/ps, with its pressure corrected to DFT's, to 45% of their starting temperature, and then to 300 K in a few ps. VASP, in r²SCAN+rVV10 without spin, then relaxed each glass's atoms and volume at 0 K. Springs kept the hot anions from pairing. So fast a quench leaves more disorder than a real glass has, and the composition may really crystallise or unmix.", "cell": "Number 2 of 6. One cell's values scatter about the glass's.", "atoms_in_the_cell": {"In": 32, "O": 60, "Sn": 3, "Zn": 6}, "structure": {"method": "A learned potential's quench, last relaxed in r²SCAN+rVV10 by our DFT code.", "cubic_cell_side_angstrom": 11.076, "positions_angstrom": {"In": [[6.25, 9.56, 5.82], [9.15, 9.91, 2.89], [6.27, 7.33, 7.88], [7.89, 1.47, 9.16], [3.95, 10.52, 0.81], [1.81, 2.7, 1.23], [8.71, 4.62, 8.3], [4.65, 4.53, 1.83], [2.7, 5.28, 9.86], [6.54, 1.38, 1.36], [5.29, 7.28, 11.0], [9.79, 1.71, 1.4], [4.2, 0.58, 4.34], [6.29, 5.35, 5.37], [0.23, 3.39, 9.5], [8.74, 8.15, 10.82], [3.35, 7.73, 5.46], [9.03, 4.17, 3.89], [0.71, 8.22, 8.34], [9.12, 10.04, 7.82], [6.01, 2.44, 6.53], [9.06, 7.41, 5.78], [2.51, 7.34, 1.84], [3.38, 9.88, 8.48], [0.89, 10.06, 5.54], [1.05, 5.07, 6.88], [8.06, 1.32, 4.69], [1.21, 10.83, 2.42], [0.13, 10.94, 10.23], [7.74, 7.33, 2.65], [10.52, 5.36, 1.07], [2.39, 2.1, 6.94]], "O": [[0.23, 1.92, 10.89], [9.68, 7.94, 3.77], [2.41, 0.76, 0.81], [4.01, 2.44, 5.54], [4.87, 5.05, 3.87], [4.68, 6.17, 9.17], [1.27, 4.46, 0.17], [5.66, 7.54, 1.98], [3.67, 6.07, 0.65], [2.33, 8.92, 6.95], [8.01, 9.09, 1.38], [2.19, 0.36, 4.24], [10.77, 5.09, 3.19], [6.08, 0.6, 5.42], [3.22, 0.86, 8.4], [1.52, 3.48, 5.39], [8.19, 0.84, 2.66], [8.62, 6.39, 0.94], [10.52, 10.67, 1.13], [8.12, 1.94, 0.05], [7.94, 5.98, 4.24], [5.44, 7.25, 5.95], [10.54, 3.8, 7.58], [7.78, 8.64, 6.9], [7.12, 3.3, 4.83], [10.58, 8.91, 6.75], [10.03, 0.79, 8.74], [5.18, 0.11, 2.49], [10.74, 10.67, 3.93], [6.91, 7.85, 9.82], [6.27, 3.46, 1.37], [0.72, 0.96, 6.42], [5.78, 2.23, 8.67], [2.89, 5.73, 6.04], [4.06, 3.63, 10.4], [7.28, 9.15, 3.97], [4.37, 9.09, 10.39], [2.32, 6.03, 3.45], [7.85, 6.01, 7.05], [8.07, 2.74, 7.55], [10.84, 6.27, 5.73], [5.3, 9.4, 7.8], [4.44, 9.46, 4.65], [2.74, 9.33, 1.97], [1.57, 8.36, 4.39], [9.16, 3.7, 1.8], [3.19, 3.31, 2.67], [7.14, 4.79, 9.78], [0.46, 1.91, 2.57], [8.74, 0.3, 6.3], [10.09, 8.88, 9.5], [9.76, 4.63, 10.18], [0.46, 7.19, 1.66], [5.4, 0.54, 10.83], [9.79, 2.52, 4.88], [5.43, 4.4, 7.05], [7.75, 10.53, 9.33], [1.26, 6.29, 8.7], [2.07, 3.69, 8.37], [1.62, 9.66, 9.6]], "Sn": [[0.36, 6.84, 3.81], [3.08, 4.37, 4.49], [5.44, 4.23, 9.03]], "Zn": [[4.2, 1.71, 9.79], [0.55, 1.89, 4.51], [5.56, 9.23, 2.99], [6.05, 9.91, 9.64], [7.92, 4.11, 0.36], [9.98, 1.86, 6.88]]}}, "density": {"method": "The volume that VASP's r²SCAN+rVV10 gave after the learned potential's quench.", "known_error": "It was 4% from the measured density (root mean square) in 45 oxide glasses and dense films.", "g_per_cm3": 6.58}, "thermal_conductivity": {"method": "Calculated by the harmonic theory of Allen and Feldman, in r²SCAN+rVV10 without spin, by our plane-wave PAW DFT code. That relaxed the cell's atoms again at its volume, to 0.003 eV/Å, and found its force constants by perturbation theory, at 500 eV and Γ. They were interpolated to 4×4×4 wavevectors, with the long-ranged forces of the Born charges. A mode's diffusivity sums its couplings to the others by the heat flux, and we gave that sum's delta function a Gaussian's standard deviation of 0.96 meV, which is four spacings of the lower half of the modes. The modes have Bose–Einstein statistics, and the structure is frozen at every temperature. Anharmonicity, the long free paths of sound waves, any electrons' heat and a film's interfaces are left out.", "known_error": "It usually reads low, and it failed its check on films. For about 55 bulk oxide glasses at room temperature, it gave a median 0.8 of the measured value, and 0.65 to 1.1 for eight in ten. About a quarter of those were measured as diffusivities, which we multiplied by our own heat capacities. For 19 oxide and nitride films the median was 0.8 too, but that range was 0.5 to 1.6, and it predicted the changes between one laboratory's films no better than assuming none. In–Zn and In–Ga–Zn oxides read 0.45 to 0.75, and no oxide of Hf or Zr could be checked. Other temperatures are nearly unchecked, and the cold values can be much lower still, as Si₃N₄'s was at 100 K.", "at_300_k_w_per_m_k": 0.756, "along_x_y_and_z_at_300_k_w_per_m_k": [0.784, 0.722, 0.764], "by_temperature_w_per_m_k": {"100 K": 0.432, "150 K": 0.564, "200 K": 0.654, "250 K": 0.715, "300 K": 0.756, "400 K": 0.806, "500 K": 0.832, "600 K": 0.848}}, "dielectric_response": {"method": "Perturbation theory in r²SCAN+rVV10 by our DFT code, on a shifted 2×2×2 mesh, with the ions' part from the harmonic modes at Γ. One soft mode can dominate that part in a cell.", "known_error": "These weren't themselves checked against measurements. In 356 oxide cells both constants were a median 2% above those of a method in VASP, whose static constant erred by about 25% against measured oxides. That one was 1.6 to 1.8 times too high for five of nine films with much La or Zr, and only 0.4 to 0.6 of the four highest measured constants, those of Nb₂O₅, SrTa₂O₆, LaLuO₃ and a bismuth borate.", "electronic_dielectric_constant": 4.51, "static_dielectric_constant": 14.2, "mean_born_charges_e": {"In": 3.22, "O": -2.13, "Sn": 3.82, "Zn": 2.2}}, "notes_on_the_results": {"remarks": ["3 of the 6 melts showed Bragg peaks at first, and ended amorphous only when cooled again, faster."]}, "run_times": ["r²SCAN+rVV10 relaxation, perturbation theory with a field and Allen–Feldman sums in our DFT code (101 atoms): 766 s on 16 vCPUs (AMD EPYC)."]}